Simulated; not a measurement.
{"formula": "TiFe4Zn", "space_group": "F-43m", "property": "magnetic moments under pressure", "method": {"name": "r²SCAN, from cells of slightly less and more volume with the shape and atoms relaxed, at 0 K", "program": "dft", "known_error": "In our tests of r²SCAN on three strongly magnetic metals, the net moment's fall with pressure was within 12% of the measured one in two of them, but three times too small in YFe₂, and in 29 crystals whose d ln m/d ln V was 1 or more, another meta-GGA found no magnetic order in half, and typically differed by a factor of two in the rest."}, "notes": ["The remaining notes are on the crystal's structure and ground state.", "r²SCAN puts the magnetic metals Cr, Fe and Co too low in energy beside many of their compounds, so one that has been made can seem unstable, most of all where that element is among its competing phases.", "r²SCAN can give a metal moments that are too large, or that the real one lacks, and can choose the wrong order."], "caution": "Some of these results are doubtful; see the notes after them.", "structure": {"cell": {"a": 6.765}, "sites": [["Ti", "4a", 0, 0, 0], ["Fe", "16e", 0.625, 0.625, 0.625], ["Zn", "4c", 0.25, 0.25, 0.25]], "relaxed_in": "r²SCAN", "starting_structure": "a calculated one from the Alexandria database"}, "values": {"log_moment_slope_with_log_volume": 1.7, "hydrostatic_bulk_modulus_GPa": 105}, "ground_state": {"method": "r²SCAN", "program": "dft", "energy_above_hull_meV_per_atom": 85, "magnetic_order": "ferrimagnetic"}, "notes_on_the_results": {"notes": ["With 0.5% less and more volume (steps of 0.005 in ln V), and the shape and atoms relaxed, in the same magnetic order, the pressure changes by +0.501 and −0.553 GPa, which is a bulk modulus of 105 GPa.", "The integral of the spin density's size, which is 2.01 μB per atom, changes by −0.91% when squeezed and by +0.79% when stretched, so d ln m/d ln V is 1.70. The net moment changes by −0.0644 and +0.0478 μB per formula unit.", "The usual steps of 2%, with a looser tolerance on the forces, were set aside, since their pressures changed unevenly and their spin densities changed unevenly. That may be the crystal's own response, in which case these results hold only for small changes of volume, or it may be numerical, as where a run ends in a higher electronic state. Even at the small step the two sides' moduli differ by about a tenth or more, so their mean is rough.", "Its elastic constants didn't settle whether the structure is mechanically stable, and these results are for it with its symmetry kept.", "The three cells that give the values were all relaxed in the DFT code. The run times, inputs and messages also cover those of the larger steps."]}, "run_times": {"this_property": ["r²SCAN relaxation in a fixed cell, 3 runs (6 atoms, 11×11×11 k-mesh, spin-polarised): from 9 s (1 step) to 14 s (3 steps) on 16 vCPUs (AMD EPYC), summing to 35 s.", "r²SCAN relaxation in a fixed cell, 3 runs (6 atoms, 11×11×11 k-mesh, spin-polarised): from 52 s (1 step) to 84 s (3 steps) on 4 vCPUs (Intel Xeon), summing to 3.6 min.", "Together these used 24 vCPU-minutes."]}}